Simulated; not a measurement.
{"step": "Ir(CH2CHCH2)3* → Ir(CH2CHCH2)2(CH2CCH2)* + H*", "covered_by": "NH*, 6 in the cell, or 3.7 a nm²", "face": "Ir(111)", "about": "Part of a network of reactions for the thermal atomic layer deposition of Ir on itself. The slab was cut from the crystal at rev-vdW-DF2's lattice (a = 3.859 Å), and is 11.1 Å thick, with its lowest 67% of atoms held. In rev-vdW-DF2's tests of this slab with Cl, CO and an adatom, a finer k-mesh than the energies' moved an energy of adsorption by up to 0.02 eV (1.0%), a wider cell (where the site was the same) by 0.05 eV (2.3%), and more held layers by 0.06 eV (2.9%), where the percentages are of those energies' mean size.", "method": "Plane-wave PAW DFT in our DFT code. rev-vdW-DF2 made the structures and vibrations, from starts that learned potentials proposed, and r²SCAN+rVV10, optB88-vdW and RPBE are single points on those structures. optB88-vdW is close kin to rev-vdW-DF2, so their agreement shows little. RPBE has no dispersion, so it binds large fragments too weakly, to the slab and to each other. A star marks what is adsorbed. Energies are electronic, with no zero-point energy unless they say so. PET-MAD ran with D3 dispersion. The slab is Ir150, with its lowest 100 atoms held, in a cell of 1.61 nm² by 32.5 Å, with a dipole correction. Its k-mesh is 2×2 shifted for structures and 3×3 shifted for energies, which are extrapolated from a Gaussian smearing of 0.2 eV. Each energy had a search for lower electronic states. rev-vdW-DF2's also tested for a magnet, and the other methods have spin only where it found one. In a bond or a structure the slab's atoms are marked (s) and the layer's (l), and z is from the slab's highest atom under the layer alone. Atoms count as bonded within 1.22 times the sum of their covalent radii plus 0.1 Å, and hollows of different stacking aren't told apart. Wavenumbers are with the slab held still, so by the reduced mass the stretch of a bond to one of its atoms is too low, by up to about half where that atom is much the lighter. The layer is held still too, so the stretch of a heavy atom's bond to one of its light atoms can be several times too low. The layer's copies are spectators, and whatever the equation names is added to them. Every structure has that same count, which stay whole on the slab but are arranged anew, and its energy is taken against the layer alone, as its own search arranged it, which needn't be the lowest way. What is added can squeeze the spectators into the rest of a small cell, which can cost more than on a wide face at this coverage. Only a metal atom that is added, bare or in a complex, may bond to spectators, and not if one of its ligands is their like. Any other bond to one counts as another species, and so as another step. Whether such a layer would form, or last at a process's temperature, isn't tested here. Each reactant and product is at its lowest found, in a cell of its own with the whole layer. But Ir(CH2CHCH2)3* was sought by landing the free molecule, so a lower form may lie behind a barrier. A path may pass through such a form, and the values still count from the given one.", "the_layer_alone_in_rev-vdW-DF2": {"copies_by_their_bonds": {"N to 3 Ir": 6}}, "search": "The learned potential PET-MAD began 18 scans and 40 guesses with the bonds half made, tried tops in 112 further arrangements of the spectators, and refined the lowest. DFT tried 2 of its lowest paths, and a lower one may exist. Moves between sites, of the spectators too, are taken to be faster than the step.", "known_errors": ["Against 15 barriers of small molecules on Ru, Rh, Ir and NiAl, derived from measurements (three are those of functionals that match molecular beams, one of them RPBE), the mean absolute error was 0.41 eV (46% of the mean size) in rev-vdW-DF2, 0.50 (55%) in r²SCAN+rVV10, 0.35 (39%) in optB88-vdW and 0.16 (18%) in RPBE. On average rev-vdW-DF2 put the 7 from the gas 0.56 eV (77%) too low, the 5 splittings on the surface 0.29 eV (31%) too low and the 3 recombinations 0.28 eV (22%) too high. In rev-vdW-DF2, 29 differences between them of over 0.2 eV (0.87 on average) were 58% off, and 86% had the right sign. So rev-vdW-DF2 missed our pass mark (0.2 eV and 25%, with differences under 50% off and 85% right in sign). RPBE met it. Trends between faces are barely tested. No measured case had a halogen, a precursor or a large ligand, or was on Mo or a silicide.", "In all 26 whole reactions that were checked against tabulated enthalpies (of metal halides, carbonyls and RuO₄), all four methods put the way from the gaseous precursor to the film too far uphill, by a mean 1.6 to 1.9 eV a molecule (47% to 57% of the mean size). Their spread doesn't show this error, and how it's shared among the steps is unknown.", "That check is of clean faces. Among spectators only two values were checked, water's binding among O on Ru and CO's barrier to burning among O on Rh (with 0.44 of a layer, against the measured 0.5), and the mean absolute error was 0.18 eV (20% of the mean size) in rev-vdW-DF2, 0.33 (37%) in r²SCAN+rVV10, 0.18 (21%) in optB88-vdW and 0.27 (30%) in RPBE. These are too few for a pass.", "A lower arrangement may exist. A fragment that is no step's reactant has seldom had such a start.", "Of 161 random states and tops on covered faces, a search twice as long from another seed found one lower by over 0.1 eV for 29 (18%), by 1.12 eV at most, and only a higher one for 25. It found one for 1 of the 2 that had none.", "In 14 random cases with no spin in the narrower cells, VASP's r²SCAN+rVV10 gave the saddles' heights over their two ends within 0.008 eV of this program's on average (1.0% of their mean size), and 0.04 eV at worst."], "outcome": "The top is a saddle that was converged on DFT's forces, with a negative curvature along its mode. DFT relaxations from its two sides gave the structures before and after it. Those could stop at 0.05 eV/Å, so either may be a shelf and no true minimum.", "top_above_the_reactants_eV": {"covered": {"r²SCAN+rVV10": 0.23, "optB88-vdW": 0.35, "RPBE": 0.77}, "clean": {"rev-vdW-DF2": 0.48, "optB88-vdW": 0.5, "RPBE": 0.49}}, "top_above_the_free_molecule_eV": {"covered": {"r²SCAN+rVV10": -0.84, "optB88-vdW": -0.47, "RPBE": 1.57, "signs": "differ, but only by RPBE's"}, "clean": {"rev-vdW-DF2": -1.0, "r²SCAN+rVV10": -1.38, "optB88-vdW": -1.03, "RPBE": 0.55}}, "rise_of_the_top_from_the_clean_face_eV": {"r²SCAN+rVV10": 0.54, "optB88-vdW": 0.57, "RPBE": 1.03, "signs": "agree"}, "rates": {"about": "By transition-state theory, at kT/h over the highest in free energy of the top and the two sides, with no tunnelling, diffusion or count of equivalent paths. Where two fragments meet, a constant is per site, and is to be multiplied by both coverages. The adsorbate's atoms vibrate harmonically on a rigid slab, with imaginary modes and those under 50 cm⁻¹ raised to that, which understates the entropy of what is loosely bound. They leave out the layer's own vibrations and the entropy of its arrangements. The products apart have no energy here, so no rise to them is counted.", "°C": [200, 300, 400], "forward": {"rev-vdW-DF2_zero_point_change_to_the_top_eV": -0.1, "rev-vdW-DF2_prefactor_over_the_top_at_300_°C_per_s": "1.2e+12", "log10_rate_constant_per_s": {"rev-vdW-DF2": [9.6, 10.0, 10.4], "r²SCAN+rVV10": [10.6, 10.9, 11.1], "optB88-vdW": [9.4, 9.9, 10.2], "RPBE": [5.0, 6.2, 7.1], "range": [5.6, 4.7, 4.0], "range_without_RPBE": [1.2, 1.0, 0.9]}}, "from_the_gas": {"about": "Of an ideal gas that is trapped at every collision, and then either leaves or takes this step, on 15 sites a nm². It assumes a free way to where the path begins, which may be a ready hole in the layer, so the real chance may be orders of magnitude lower.", "collisions_per_site_and_s_at_10_Pa": [4500.0, 4100.0, 3800.0], "log10_chance_per_collision_if_the_way_in_is_free": {"rev-vdW-DF2": [-0.7, -1.5, -2.1], "r²SCAN+rVV10": [0.0, 0.0, 0.0], "optB88-vdW": [-0.3, -1.0, -1.7], "RPBE": [-21.8, -19.0, -16.9], "range": [21.8, 19.0, 16.9], "range_without_RPBE": [0.7, 1.5, 2.1]}}}, "in_rev-vdW-DF2": {"apart": {"Ir(CH2CHCH2)3*": "C to 1 Ir (×2)"}, "along_the_path": {"before": {"eV_against_the_top_on_the_structures_mesh": 0.0, "parting_C21–H22_Å": 1.29, "bonded": "C to 1 Ir (×2); H to 1 Ir"}, "top": {"eV_against_the_top_on_the_structures_mesh": 0.0, "parting_C21–H22_Å": 1.38, "bonded": "C to 1 Ir (×2); H to 1 Ir"}, "after": {"eV_against_the_top_on_the_structures_mesh": -0.51, "parting_C21–H22_Å": 2.68, "bonded": "C to 1 Ir (×2); H to 1 Ir"}}, "at_the_top": {"bonds_to_the_slab_Å": {"C18–Ir(s)": [2.15], "H22–Ir(s)": [1.85], "C23–Ir(s)": [2.14]}, "own_bonds_Å": {"Ir1–C2": 2.27, "Ir1–C5": 2.14, "C2–C5": 1.42, "Ir1–C7": 2.18, "C5–C7": 1.43, "Ir1–C10": 2.11, "Ir1–C13": 2.13, "C10–C13": 1.44, "Ir1–C15": 2.23, "C13–C15": 1.41, "Ir1–C21": 2.1, "C18–C21": 1.48, "C21–H22": 1.38, "C21–C23": 1.48}, "bader_charge_e": -0.11, "bader_charges_e": {"C2": -0.14, "C5": -0.06, "C7": -0.16, "C10": -0.07, "C13": -0.06, "C15": -0.11, "C18": -0.11, "C21": -0.16, "C23": -0.1}, "work_function_eV": {"the_layer_alone": 4.24, "with_it": 3.75}, "wavenumbers_cm-1": "47i 33 44 70 96 105 121 159 184 194 246 269 290 324 351 358 397 411 445 476 501 533 547 586 659 727 739 759 763 775 803 822 865 899 907 909 922 933 941 965 979 983 1000 1011 1014 1029 1150 1168 1174 1186 1195 1211 1218 1369 1378 1383 1407 1436 1449 1465 1473 2938 2953 2965 2992 2995 3008 3028 3046 3073 3082 3084 3089 3098 3100", "to_the_nearest_spectators_Å": ["H3–H(l) 1.89", "H17–H(l) 2.44", "H25–N(l) 2.52"], "structure_Å": "Ir1 0.00 0.00 3.70; C2 2.19 0.19 4.27; H3 2.77 0.21 3.34; H4 2.49 0.90 5.05; C5 1.61 -1.05 4.65; H6 1.42 -1.27 5.71; C7 1.07 -1.89 3.64; H8 1.57 -1.96 2.66; H9 0.55 -2.80 3.95; C10 -0.57 0.70 5.61; H11 -1.18 0.02 6.21; H12 0.29 1.13 6.14; C13 -1.23 1.49 4.60; H14 -2.30 1.40 4.42; C15 -0.39 2.19 3.71; H16 -0.81 2.62 2.80; H17 0.53 2.65 4.08; C18 -2.79 0.19 2.14; H19 -3.69 -0.30 2.54; H20 -2.76 1.24 2.45; C21 -1.59 -0.61 2.48; H22 -0.52 -0.07 1.78; C23 -1.73 -2.04 2.11; H24 -0.95 -2.70 2.49; H25 -2.72 -2.39 2.42; Ir(s) -3.07 0.18 0.01; Ir(s) -0.35 0.16 -0.05; Ir(s) -1.68 -2.19 -0.02; H(l) 2.37 1.69 2.24; H(l) 1.01 4.21 2.27; N(l) -4.45 -3.75 1.19"}}, "notes": ["Ir(CH2CHCH2)3* is bound differently on the clean face (C to 1 Ir (×2)), so the two faces' values are of unlike states.", "The two faces' tops are bound in unlike ways, so their difference includes a change of path.", "In RPBE the reactant lies above the free molecule at this structure, so barriers and rates from that state mean little there."], "doubts": ["The barrier to getting through the layer from the gas has no estimate here, and may be what limits this step."], "run_times": ["a search for a fragment's layers with the learned potential PET-MAD (200 atoms): 5,851 s on 16 vCPUs (AMD EPYC).", "anneals by molecular dynamics, and relaxations with a learned potential, and not DFT (162 atoms): 202 s on one shared H100.", "relaxations with a learned potential, and not DFT (162 atoms): 1 s on one shared H100.", "rev-vdW-DF2 relaxation of a slab in our DFT code, 5 runs (162 atoms): 219 to 836 s each on 16 vCPUs (AMD EPYC, Intel Xeon).", "a run of our DFT code that needed more memory, 3 runs (162 to 187 atoms): 325 to 791 s each on 16 vCPUs (AMD EPYC, Intel Xeon).", "rev-vdW-DF2 single point on a slab in our DFT code, with a search for lower electronic states, 3 runs (162 to 187 atoms): 858 to 880 s each on 32 vCPUs (AMD EPYC, Intel Xeon).", "a search for a fragment's poses with the learned potential PET-MAD (175 atoms): 2,022 s on 16 vCPUs (AMD EPYC).", "a search for a step's saddles with the learned potential PET-MAD, 2 runs (175 to 187 atoms): 3,810 to 3,866 s each on 16 vCPUs (AMD EPYC, Intel Xeon).", "a search for a fragment's poses among spectators with the learned potential PET-MAD (187 atoms): 685 s on 16 vCPUs (AMD EPYC).", "rev-vdW-DF2 search for a saddle and its ends in our DFT code, with the learned potential PET-MAD choosing the steps (187 atoms): 4,105 s on 16 vCPUs (Intel Xeon).", "r²SCAN+rVV10 single point on a slab in our DFT code, with a search for lower electronic states, 2 runs (162 to 187 atoms): 792 to 1,064 s each on 16 vCPUs (AMD EPYC).", "optB88-vdW single point on a slab in our DFT code, with a search for lower electronic states, 2 runs (162 to 187 atoms): 295 to 345 s each on 16 vCPUs (AMD EPYC).", "RPBE single point on a slab in our DFT code, with a search for lower electronic states, 2 runs (162 to 187 atoms): 247 to 261 s each on 16 vCPUs (AMD EPYC).", "rev-vdW-DF2 single point on a slab in our DFT code, with a search for lower electronic states (162 atoms): 137 s on 16 vCPUs (AMD EPYC).", "rev-vdW-DF2 force constants of an adsorbate by finite differences in our DFT code, 5 runs (187 atoms): 2,038 to 6,450 s each on 16 vCPUs (AMD EPYC, Intel Xeon)."]}